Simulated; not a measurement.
{"formula": "FePO4", "space_group": "Pnma", "property": "infrared spectrum", "method": {"name": "r²SCAN+U (U = 2.5 eV on Fe), from the harmonic vibrations at Γ and the Born charges, with those charges from Berry phases, and with the electronic permittivity in HSE06", "program": "dft", "known_error": "In our tests of r²SCAN on 200 measured infrared and Raman lines of 41 crystals, half of the frequencies were within 1.6% and nine in ten within 7%, soft ones worst, but no intensity was compared with a measurement; none of those tests was on a magnet."}, "notes": ["In our tests HSE06's electronic permittivity was 5% below the measured one in MnO, and 7 to 25% below PBEsol+U's in four oxides.", "By symmetry, the optical modes are 11Ag + 7B1g + 11B2g + 7B3g, seen in Raman spectra alone; 10B1u + 6B2u + 10B3u, seen in infrared spectra alone; and 7Au, seen in neither.", "Only a few kinds of bond are examined in naming a mode's motion, so it may also stretch others.", "The lines are at their harmonic, transverse frequencies. Stability away from Γ wasn't calculated. Intensities are areas, averaged over directions and for a mole of the formula as it's written. A relative one has the largest as 100, and is null where symmetry forbids the line. Brackets give the direction of the field that is absorbed. Only the main shares of the kinetic energy are given.", "The remaining notes are on the crystal's structure and ground state.", "In our tests on oxides, the gap in r²SCAN with a U missed measured ones by 0.5 eV on average, and was about as often too wide as too narrow.", "r²SCAN+U can choose the wrong magnetic order, or give one to a crystal that really has none."], "structure": {"cell": {"a": 9.852, "b": 5.815, "c": 4.807}, "sites": [["Fe", "4c", 0.2258, 0.25, 0.0437], ["P", "4c", 0.4055, 0.25, 0.5964], ["O", "4c", 0.0561, 0.25, 0.8407], ["O", "4c", 0.3811, 0.25, 0.2858], ["O", "8d", 0.1692, 0.5452, 0.2435]], "relaxed_in": "r²SCAN+U (U = 2.5 eV on Fe)", "starting_structure": "a measured one from the Crystallography Open Database"}, "values": {"infrared_active_lines": 26, "strongest_line_cm-1": 1084, "its_intensity_km_per_mol": 1503, "total_intensity_km_per_mol": 5860, "highest_polar_longitudinal_frequency_cm-1": 1242, "lines": [{"frequency_cm-1": 72, "symmetry": "Ag", "relative_intensity": null, "raman_active": true, "kinetic_energy": "O 42%, Fe 39%, P 19%"}, {"frequency_cm-1": 105, "symmetry": "B3g", "relative_intensity": null, "raman_active": true, "kinetic_energy": "Fe 62%, O 26%"}, {"frequency_cm-1": 144, "symmetry": "Au", "relative_intensity": null, "raman_active": false, "kinetic_energy": "O 37%, Fe 35%, P 28%", "motion": "shifts PO₄ groups"}, {"frequency_cm-1": 157, "symmetry": "B2g", "relative_intensity": null, "raman_active": true, "kinetic_energy": "O 40%, Fe 37%, P 23%", "motion": "shifts PO₄ groups"}, {"frequency_cm-1": 161, "symmetry": "B3g", "relative_intensity": null, "raman_active": true, "kinetic_energy": "O 93%", "motion": "turns PO₄ groups"}, {"frequency_cm-1": 162, "symmetry": "B1g", "relative_intensity": null, "raman_active": true, "kinetic_energy": "O 99%", "motion": "turns PO₄ groups"}, {"frequency_cm-1": 173, "symmetry": "Ag", "relative_intensity": null, "raman_active": true, "kinetic_energy": "Fe 59%, O 24%, P 17%"}, {"frequency_cm-1": 176, "symmetry": "B3u (∥ a)", "relative_intensity": 0, "raman_active": false, "kinetic_energy": "O 51%, P 34%, Fe 16%", "motion": "shifts PO₄ groups"}, {"frequency_cm-1": 178, "symmetry": "B1g", "relative_intensity": null, "raman_active": true, "kinetic_energy": "Fe 55%, P 24%, O 21%"}, {"frequency_cm-1": 186, "symmetry": "B1u (∥ c)", "relative_intensity": 2, "raman_active": false, "kinetic_energy": "Fe 56%, O 44%"}, {"frequency_cm-1": 198, "symmetry": "B2u (∥ b)", "relative_intensity": 23, "raman_active": false, "kinetic_energy": "Fe 56%, O 38%"}, {"frequency_cm-1": 198, "symmetry": "B2g", "relative_intensity": null, "raman_active": true, "kinetic_energy": "O 45%, Fe 40%, P 15%"}, {"frequency_cm-1": 201, "symmetry": "Au", "relative_intensity": null, "raman_active": false, "kinetic_energy": "O 85%", "motion": "turns PO₄ groups"}, {"frequency_cm-1": 225, "symmetry": "B3g", "relative_intensity": null, "raman_active": true, "kinetic_energy": "O 58%, Fe 25%, P 17%"}, {"frequency_cm-1": 236, "symmetry": "B2g", "relative_intensity": null, "raman_active": true, "kinetic_energy": "O 64%, Fe 28%"}, {"frequency_cm-1": 242, "symmetry": "B1u (∥ c)", "relative_intensity": 11, "raman_active": false, "kinetic_energy": "Fe 49%, O 42%"}, {"frequency_cm-1": 244, "symmetry": "Ag", "relative_intensity": null, "raman_active": true, "kinetic_energy": "Fe 49%, O 44%"}, {"frequency_cm-1": 245, "symmetry": "B1g", "relative_intensity": null, "raman_active": true, "kinetic_energy": "O 71%, Fe 16%"}, {"frequency_cm-1": 247, "symmetry": "B3u (∥ a)", "relative_intensity": 0, "raman_active": false, "kinetic_energy": "Fe 76%, O 23%"}, {"frequency_cm-1": 250, "symmetry": "Au", "relative_intensity": null, "raman_active": false, "kinetic_energy": "O 75%, Fe 25%"}, {"frequency_cm-1": 252, "symmetry": "B2u (∥ b)", "relative_intensity": 0, "raman_active": false, "kinetic_energy": "O 97%", "motion": "turns PO₄ groups"}, {"frequency_cm-1": 303, "symmetry": "Ag", "relative_intensity": null, "raman_active": true, "kinetic_energy": "O 72%, Fe 21%"}, {"frequency_cm-1": 306, "symmetry": "B3g", "relative_intensity": null, "raman_active": true, "kinetic_energy": "O 89%"}, {"frequency_cm-1": 306, "symmetry": "B1u (∥ c)", "relative_intensity": 0, "raman_active": false, "kinetic_energy": "O 60%, P 37%", "motion": "shifts PO₄ groups"}, {"frequency_cm-1": 309, "symmetry": "B2u (∥ b)", "relative_intensity": 6, "raman_active": false, "kinetic_energy": "O 96%", "motion": "turns PO₄ groups"}, {"frequency_cm-1": 310, "symmetry": "B3u (∥ a)", "relative_intensity": 0, "raman_active": false, "kinetic_energy": "O 96%", "motion": "turns PO₄ groups"}, {"frequency_cm-1": 313, "symmetry": "B1g", "relative_intensity": null, "raman_active": true, "kinetic_energy": "O 81%, Fe 19%", "motion": "turns PO₄ groups"}, {"frequency_cm-1": 316, "symmetry": "Au", "relative_intensity": null, "raman_active": false, "kinetic_energy": "O 79%, Fe 21%", "motion": "turns PO₄ groups"}, {"frequency_cm-1": 334, "symmetry": "Ag", "relative_intensity": null, "raman_active": true, "kinetic_energy": "O 67%, Fe 17%, P 16%"}, {"frequency_cm-1": 353, "symmetry": "B2g", "relative_intensity": null, "raman_active": true, "kinetic_energy": "O 41%, Fe 40%, P 19%", "motion": "shifts PO₄ groups"}, {"frequency_cm-1": 358, "symmetry": "B3u (∥ a)", "relative_intensity": 35, "raman_active": false, "kinetic_energy": "Fe 54%, O 41%", "motion": "stretches Fe–O"}, {"frequency_cm-1": 371, "symmetry": "B2g", "relative_intensity": null, "raman_active": true, "kinetic_energy": "O 52%, Fe 39%"}, {"frequency_cm-1": 379, "symmetry": "B1u (∥ c)", "relative_intensity": 9, "raman_active": false, "kinetic_energy": "O 51%, Fe 47%"}, {"frequency_cm-1": 394, "symmetry": "B3g", "relative_intensity": null, "raman_active": true, "kinetic_energy": "O 96%", "motion": "bends PO₄ groups"}, {"frequency_cm-1": 395, "symmetry": "B1g", "relative_intensity": null, "raman_active": true, "kinetic_energy": "O 92%", "motion": "bends PO₄ groups"}, {"frequency_cm-1": 410, "symmetry": "B2u (∥ b)", "relative_intensity": 5, "raman_active": false, "kinetic_energy": "O 94%", "motion": "bends PO₄ groups"}, {"frequency_cm-1": 418, "symmetry": "Au", "relative_intensity": null, "raman_active": false, "kinetic_energy": "O 95%", "motion": "bends PO₄ groups"}, {"frequency_cm-1": 480, "symmetry": "B2g", "relative_intensity": null, "raman_active": true, "kinetic_energy": "O 97%", "motion": "bends PO₄ groups"}, {"frequency_cm-1": 486, "symmetry": "Ag", "relative_intensity": null, "raman_active": true, "kinetic_energy": "O 92%", "motion": "bends PO₄ groups"}, {"frequency_cm-1": 503, "symmetry": "Au", "relative_intensity": null, "raman_active": false, "kinetic_energy": "O 69%, P 26%", "motion": "bends PO₄ groups"}, {"frequency_cm-1": 511, "symmetry": "B2u (∥ b)", "relative_intensity": 16, "raman_active": false, "kinetic_energy": "O 70%, P 30%", "motion": "bends PO₄ groups"}, {"frequency_cm-1": 512, "symmetry": "B1u (∥ c)", "relative_intensity": 10, "raman_active": false, "kinetic_energy": "O 97%", "motion": "bends PO₄ groups"}, {"frequency_cm-1": 518, "symmetry": "B3u (∥ a)", "relative_intensity": 6, "raman_active": false, "kinetic_energy": "O 89%", "motion": "bends PO₄ groups"}, {"frequency_cm-1": 551, "symmetry": "B1g", "relative_intensity": null, "raman_active": true, "kinetic_energy": "O 78%, P 19%", "motion": "bends PO₄ groups"}, {"frequency_cm-1": 557, "symmetry": "B3g", "relative_intensity": null, "raman_active": true, "kinetic_energy": "O 76%, P 23%", "motion": "bends PO₄ groups"}, {"frequency_cm-1": 565, "symmetry": "B1u (∥ c)", "relative_intensity": 2, "raman_active": false, "kinetic_energy": "O 73%, P 23%", "motion": "bends PO₄ groups"}, {"frequency_cm-1": 574, "symmetry": "Ag", "relative_intensity": null, "raman_active": true, "kinetic_energy": "O 66%, P 27%", "motion": "bends PO₄ groups"}, {"frequency_cm-1": 586, "symmetry": "B3u (∥ a)", "relative_intensity": 0, "raman_active": false, "kinetic_energy": "O 69%, P 23%", "motion": "bends PO₄ groups"}, {"frequency_cm-1": 588, "symmetry": "B2g", "relative_intensity": null, "raman_active": true, "kinetic_energy": "O 71%, P 21%", "motion": "bends PO₄ groups"}, {"frequency_cm-1": 635, "symmetry": "B1u (∥ c)", "relative_intensity": 12, "raman_active": false, "kinetic_energy": "O 72%, P 26%", "motion": "bends PO₄ groups"}, {"frequency_cm-1": 642, "symmetry": "Ag", "relative_intensity": null, "raman_active": true, "kinetic_energy": "O 73%, P 26%", "motion": "bends PO₄ groups"}, {"frequency_cm-1": 661, "symmetry": "B3u (∥ a)", "relative_intensity": 11, "raman_active": false, "kinetic_energy": "O 66%, P 28%", "motion": "bends PO₄ groups"}, {"frequency_cm-1": 680, "symmetry": "B2g", "relative_intensity": null, "raman_active": true, "kinetic_energy": "O 71%, P 23%", "motion": "bends PO₄ groups"}, {"frequency_cm-1": 898, "symmetry": "B2u (∥ b)", "relative_intensity": 61, "raman_active": false, "kinetic_energy": "O 63%, P 37%", "motion": "stretches P–O antisymmetrically"}, {"frequency_cm-1": 906, "symmetry": "B3g", "relative_intensity": null, "raman_active": true, "kinetic_energy": "O 61%, P 39%", "motion": "stretches P–O antisymmetrically"}, {"frequency_cm-1": 911, "symmetry": "Au", "relative_intensity": null, "raman_active": false, "kinetic_energy": "O 60%, P 39%", "motion": "stretches P–O antisymmetrically"}, {"frequency_cm-1": 920, "symmetry": "B1g", "relative_intensity": null, "raman_active": true, "kinetic_energy": "O 58%, P 41%", "motion": "stretches P–O antisymmetrically"}, {"frequency_cm-1": 943, "symmetry": "B3u (∥ a)", "relative_intensity": 10, "raman_active": false, "kinetic_energy": "O 93%", "motion": "stretches P–O"}, {"frequency_cm-1": 950, "symmetry": "B1u (∥ c)", "relative_intensity": 4, "raman_active": false, "kinetic_energy": "O 88%", "motion": "stretches P–O"}, {"frequency_cm-1": 950, "symmetry": "Ag", "relative_intensity": null, "raman_active": true, "kinetic_energy": "O 85%, P 15%", "motion": "stretches P–O"}, {"frequency_cm-1": 961, "symmetry": "B2g", "relative_intensity": null, "raman_active": true, "kinetic_energy": "O 86%", "motion": "stretches P–O"}, {"frequency_cm-1": 1061, "symmetry": "Ag", "relative_intensity": null, "raman_active": true, "kinetic_energy": "O 74%, P 26%", "motion": "stretches P–O antisymmetrically"}, {"frequency_cm-1": 1066, "symmetry": "B2g", "relative_intensity": null, "raman_active": true, "kinetic_energy": "O 70%, P 29%", "motion": "stretches P–O antisymmetrically"}, {"frequency_cm-1": 1068, "symmetry": "B1u (∥ c)", "relative_intensity": 61, "raman_active": false, "kinetic_energy": "O 70%, P 30%", "motion": "stretches P–O antisymmetrically"}, {"frequency_cm-1": 1079, "symmetry": "Ag", "relative_intensity": null, "raman_active": true, "kinetic_energy": "O 61%, P 39%", "motion": "stretches P–O antisymmetrically"}, {"frequency_cm-1": 1084, "symmetry": "B3u (∥ a)", "relative_intensity": 100, "raman_active": false, "kinetic_energy": "O 64%, P 36%", "motion": "stretches P–O antisymmetrically"}, {"frequency_cm-1": 1098, "symmetry": "B3u (∥ a)", "relative_intensity": 3, "raman_active": false, "kinetic_energy": "O 65%, P 35%", "motion": "stretches P–O antisymmetrically"}, {"frequency_cm-1": 1121, "symmetry": "B2g", "relative_intensity": null, "raman_active": true, "kinetic_energy": "O 63%, P 37%", "motion": "stretches P–O antisymmetrically"}, {"frequency_cm-1": 1228, "symmetry": "B1u (∥ c)", "relative_intensity": 2, "raman_active": false, "kinetic_energy": "O 60%, P 40%", "motion": "stretches P–O antisymmetrically"}]}, "ground_state": {"method": "r²SCAN+U", "program": "dft", "energy_above_hull_meV_per_atom": 0, "magnetic_order": "antiferromagnetic"}, "notes_on_the_results": {"notes": ["The Born charges, as means over directions and each element's atoms, are 3.77 for Fe, 4.06 for P and −1.96 for O. A line's dipole needn't follow from the mean Born charges, since their principal values run from −3.80 to −1.02 for O."]}, "run_times": {"this_property": ["r²SCAN+U finite-difference Γ-point phonons with their ground state (24 atoms, 60 k-points, spin-polarised): 14 min on 16 vCPUs (AMD EPYC).", "r²SCAN+U single point with Berry-phase polarisation, 23 runs (24 atoms, 90 k-points, spin-polarised): 84 s to 3.0 min each on 16 vCPUs (AMD EPYC), summing to 47 min.", "HSE06 single point (24 atoms, 18 k-points, spin-polarised): 74 s on 16 vCPUs (AMD EPYC).", "HSE06 DFPT permittivity and Born charges with their ground state (24 atoms, 18 k-points, spin-polarised): 11 min on 32 vCPUs (AMD EPYC).", "Together these used 22 vCPU-hours."]}}